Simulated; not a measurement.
{"formula": "RbLuPo2", "space_group": "R-3m", "property": "orbital make-up of the electronic states", "method": {"name": "r²SCAN+rVV10, with Löwdin's projections of the states", "program": "our DFT code", "known_error": "In our tests on 61 crystals, our DFT code and VASP agreed within 0.05 eV on a centre and 1 point on a share nine times in ten, but another choice of orbitals often changes a share by 10 to 60% of itself, and typically moves a centre by 0.1 eV, or by 0.3 for an early metal's d and 0.7 for a metal's p."}, "notes": ["Our DFT code projects the states on free atoms' orbitals, made orthogonal by Löwdin's method, and our own script averages over energy, so counts and shares are approximate.", "A shell's centre is the mean energy of the middle 80% of its filled states, over all its element's atoms, and its marks are the means around their 10% and 90% points. Its count includes its share of the bonds, so a formally empty shell has one too.", "Energies are from the valence-band top, and states are counted down to −12 eV, or −17 for Rb 4p, Lu 5d and Po 6p. A shell may have gaps between its marks, so its centre is a mean and needn't be a level. Weight in a distant band can pull a mark far out, and the centre too.", "The shares of the highest filled and the lowest empty state are means over any states that are degenerate with them. Those within 0.3 eV can differ, since a flatter band nearby can outweigh that state.", "The rest of the states lies in shells that aren't named, such as most elements' outer s, or in no orbital, as between the atoms. Most metals' empty p shells aren't projected on, so their neighbours' counts and shares take in part of that weight.", "The d shell of Lu is wide enough to take in part of the neighbours' states, so its weight in the filled states can be too high.", "r²SCAN puts Lu's filled 4f levels too high, so their centre is too shallow.", "These states are calculated without spin–orbit coupling, which would split Lu 4f, Po 6p and Rb 4p, and could mix or swap the make-up of the band edges.", "The remaining notes are on the crystal's structure and ground state.", "Nearly all the compounds of Po from which the hull is built are copies of like elements' compounds, so a missing competing phase is likelier than usual.", "Without spin–orbit coupling, the gap in r²SCAN+rVV10 of a compound of Pb, Bi or Po can be far wider than the real one, as it is in PbTe and Bi₂Te₃.", "With spin–orbit coupling a gap in r²SCAN+rVV10 is usually too narrow, so it needn't be nearer the real one than the gap without."], "structure": {"cell": {"a": 4.514, "c": 25.826}, "sites": [["Rb", "3a", 0, 0, 0], ["Lu", "3b", 0, 0, 0.5], ["Po", "6c", 0, 0, 0.2335]], "relaxed_in": "r²SCAN+rVV10", "starting_structure": "a guess, made by putting other elements into another crystal's structure, with its cell estimated from like compounds, by learned potentials and a fit to DFT's volumes"}, "values": {"filled_shells": {"Rb 4p": {"electrons_per_atom": 6.0, "centre_eV": -11.65, "lower_mark_eV": -12.0, "upper_mark_eV": -11.5}, "Lu 5d": {"electrons_per_atom": 1.8, "centre_eV": -2.68, "lower_mark_eV": -10.5, "upper_mark_eV": -1.3}, "Lu 4f": {"electrons_per_atom": 14.0, "centre_eV": -5.39, "lower_mark_eV": -5.4, "upper_mark_eV": -5.4}, "Po 6p": {"electrons_per_atom": 4.8, "centre_eV": -1.94, "lower_mark_eV": -3.4, "upper_mark_eV": -0.9}}, "shares_within_0.3_eV_of_the_valence_band_top_percent": {"Po 6p": 94, "Lu 5d": 4, "the rest": 2}, "shares_within_0.3_eV_of_the_conduction_band_bottom_percent": {"Lu 5d": 75, "Po 6p": 6, "the rest": 19}, "shares_of_the_highest_filled_state_percent": {"Po 6p": 98, "the rest": 1}, "shares_of_the_lowest_empty_state_percent": {"Lu 5d": 76, "Po 6p": 4, "the rest": 20}}, "ground_state": {"method": "r²SCAN+rVV10", "program": "our DFT code", "energy_above_hull_meV_per_atom": 0, "magnetic_order": "none"}, "notes_on_the_results": {"notes": ["The highest energy at which Rb 4p holds most of the states is −11.31 eV, and the next band begins 5.90 eV above that."]}, "run_times": {"this_property": ["Our DFT code, r²SCAN+rVV10 single point with density of states (4 atoms, 7×7×7 k-mesh, 14×14×14 k-mesh for the density of states): 23 s on 16 vCPUs (Intel Xeon)."]}}